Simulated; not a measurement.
{"formula": "C8H3NOS2", "space_group": "P2_1/c", "property": "band gap", "method": {"name": "HSE06, without phonons or spin–orbit coupling, but for the values that name the coupling", "program": "dft", "known_error": ""}, "notes": ["Coordinates of k are in the reciprocal axes of the conventional cell."], "values": {"band_gap_eV": 3.58, "gap_type": "indirect", "valence_top_at": "Γ", "conduction_bottom_at": "zone-boundary point k = (0.5, 0, 0)", "least_direct_gap_eV": 3.71, "least_direct_gap_at": "Γ", "band_gap_with_spin_orbit_eV": 3.58}, "structure": {"cell": {"a": 3.779, "b": 14.75, "c": 13.547, "beta": 92.91}, "sites": [["C", "4e", 0.0344, 0.1418, 0.009], ["C", "4e", 0.1095, 0.6675, 0.4003], ["C", "4e", 0.1737, 0.7402, 0.8822], ["C", "4e", 0.181, 0.6027, 0.3286], ["C", "4e", 0.2279, 0.5639, 0.8915], ["C", "4e", 0.3069, 0.7143, 0.7917], ["C", "4e", 0.3126, 0.6301, 0.2395], ["C", "4e", 0.3766, 0.721, 0.2205], ["H", "4e", 0.1334, 0.5317, 0.3439], ["H", "4e", 0.3676, 0.5808, 0.1832], ["H", "4e", 0.4823, 0.742, 0.1512], ["O", "4e", 0.2229, 0.0145, 0.4164], ["N", "4e", 0.1582, 0.1236, 0.9351], ["S", "4e", 0.0887, 0.6555, 0.9664], ["S", "4e", 0.3738, 0.5989, 0.7753]], "relaxed_in": "r²SCAN+rVV10", "starting_structure": "a measured one from the Crystallography Open Database"}, "ground_state": {"method": "r²SCAN+rVV10", "program": "dft", "energy_above_hull_meV_per_atom": 289, "band_gap_eV": 2.87, "magnetic_order": "none"}, "notes_on_the_results": {"notes": ["Spin–orbit coupling doesn't change the gap in r²SCAN on this structure, and so is taken not to change HSE06's."]}, "run_times": {"this_property": ["HSE06 single point with band energies (60 atoms, 12 k-points, bands at 5 k-points): 25 s on 32 vCPUs (AMD EPYC).", "r²SCAN single point, 2 runs (60 atoms): 14 s (56 k-points) and 18 s (12 k-points) on 16 vCPUs.", "r²SCAN single point with band energies, 3 runs (60 atoms, 12 k-points): from 12 s (bands at 10 k-points) to 28 s (bands at 40 k-points) on 16 vCPUs, summing to 57 s.", "r²SCAN+SOC single point with band energies (60 atoms, 12 k-points, with a search for the band edges over many further k-points): 70 s on 16 vCPUs (Intel Xeon).", "Together these used 56 vCPU-minutes.", "Of these, the runs added for a study of the band edges with spin–orbit coupling (methods run: r²SCAN, r²SCAN+SOC) used 42 vCPU-minutes.", "A calculation may also rest on runs that weren't added for it."]}}